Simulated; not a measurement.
{"film": "amorphous In–Ga–Zn oxide (In:Ga:Zn = 10:1:1)", "defect": "an oxygen vacancy", "method": "Plane-wave PAW DFT in VASP 6.6.1, with the potentials In_d, Ga_d_GW, Zn, O and H, at 450 eV, in a periodic amorphous cell of about 72 metal atoms, made self-consistent at the one k-point (¼, ¼, ¼). Each run begins with a rough one in PBEsol, which in a charged cell gives a BRMIX warning, as it starts from neutral atoms. Every run is a single point at a structure that r²SCAN relaxed in our DFT code, in a cell that a learned potential had quenched. A defect's structure is a minimum from a search about one site. It needn't be the lowest there, nor its charge the stable one. The cell has one defect for about 100 O, and a uniform background cancels any charge. Its O are matched to the perfect film's by the least movement, which also names any vacant site, and a distance from the defect is from the nearest of that site and its H. r²SCAN and LAK are meta-GGAs, and HSE06 is a screened hybrid. A quadrupole coupling, as NMR sees it, is C_Q = eQV_zz/h, where V_zz is the largest principal value in size of the electric field gradient at the nucleus, with the atoms at rest and no spin. η is that tensor's asymmetry, from 0 to 1, and near 1 the sign of C_Q means little. Q is 2.85783 for ²H, −25.58 for ¹⁷O, 772 for ¹¹⁵In, 107 for ⁷¹Ga and 122 for ⁶⁷Zn, in mb (Pyykkö, Mol. Phys. 116, 1328, 2018), the last good to 8%. The cores are frozen, so their polarisation is left out. The atoms described are any H, any hydroxyl's O, the nearest metal to any H on metal and, where electrons are trapped, the nearby metal or pair of metals whose spheres gain most s electrons in r²SCAN. Beside an H, those must also match the metals that hold the electrons in our DFT code. If that leaves no O or no metal, the most changed one is added, which is that within 4 Å whose 1s level the defect moves most, up or down. In, Ga and Zn count as bonded to O within 2.65, 2.35 and 2.5 Å, and to H within 2.45, 2.2 and 2.25, and H to O within 1.3.", "film's_making": "The film is modelled by 7 cubic, periodic and stoichiometric cells of 177 atoms, with no surface and no hydrogen of their own. A learned potential cooled each from a melt, at 30 K/ps from 1,900 to 700 K, at no pressure. Most compositions were cooled more slowly, but those like this one then tend to crystallise. 1 more of this film's cells was dropped for beginning to crystallise. r²SCAN relaxed the cells to zero pressure, though a cube keeps a shear stress of about 1 GPa, and aged them: it put a vacancy (neutral, and +2) or a proton at each O, or a hydride beside each metal atom, relaxed, undid that and relaxed again, and kept any form that was over 0.04 eV lower with no O–O or metal–metal bond. A wider search can still find lower ones. A sputtered or ALD film isn't made so, and its structure may differ.", "known_errors": "Against PySCF's r²SCAN with all electrons in 11 small molecules, the gradients at In, Ga and Zn were on average 10 to 12% too small with the usual potentials, and 2 to 4% with semicore ones, which free the next s and p shells. With either they were about 4% too small at O, and 3% too large at H. In four cells of amorphous InGaZnO₄, semicore potentials raised In's by 10%, Ga's by 9% and Zn's by 4%. No value here is corrected for that. In five defects' cells with the usual potentials, a cutoff of 600 eV or four k-points moved an element's in r²SCAN by under 1% on average. No larger cell was tried, and no second code has repeated a film.", "lab_check": "Against seven measured couplings of Zn, Ga and O in crystalline oxides and hydroxides, r²SCAN's median miss was 20%, which misses our bar of 15%, LAK's 20% and HSE06's 18%. r²SCAN's were 20 to 26% too small at three Ga, 43% at the one Zn, and up to 17% too large at three O. With semicore potentials, which we tried afterwards, its median miss was 18%. We found none at In or H, or in a film.", "series": "Quadrupole couplings: oxygen vacancies in amorphous In–Ga–Zn oxide (In:Ga:Zn = 10:1:1)", "cell": {"name": "cell 6, site 79, from a later search", "atoms_with_no_defect": "In60 Ga6 Zn6 O105", "side_Å": 13.31, "film's_density_g/cm³": 6.57}, "charge": "+2", "metals_about_the_vacant_site_in_the_perfect_film": "In2Ga", "atoms_within_4_Å_of_the_defect_or_described_below,_by_their_numbers_in_this_cell,_xyz_in_Å": "the vacant site: 0.00 0.00 0.00; Ga 63: 1.34 0.12 0.01; O 125: 0.30 0.06 1.53; O 165: 0.16 0.94 -1.43; In 51: -1.87 0.17 -1.47; In 39: -1.08 -1.51 1.71; O 82: -2.44 -0.27 0.61; O 89: 1.99 -1.29 -1.03; O 149: -0.84 -2.77 -0.14; Zn 71: 0.54 -2.37 -1.64; O 168: 2.64 1.44 -0.35; O 162: -0.59 -1.30 -2.76; O 135: 2.88 -0.54 1.41; In 20: 1.25 2.84 -1.05; In 55: 1.58 -0.17 3.21; O 87: -2.93 1.89 -0.86; In 1: -2.87 1.70 1.34; O 154: -0.50 3.57 -0.22; In 37: 0.26 0.41 -3.72; O 148: 0.50 -2.86 2.51; O 136: 1.46 2.84 2.15; O 151: -3.12 -1.54 -1.91", "about_this_form": ["The perfect film here is a lower form of the cell, to which the search for this defect led.", "The film doesn't go back once this defect is undone, so its changes include a lasting rearrangement."], "nuclei": [{"nucleus": "¹⁷O of atom 136", "is": "the most changed O within 4 Å", "neighbours_(and_how_many_O_each_metal_has)": "In at 2.01 Å (5 O), In at 2.08 Å (6 O)", "from_the_defect_Å": 3.85, "in_the_perfect_film": "Ga at 2.03 Å (5 O), In at 2.11 Å (6 O), In at 2.16 Å (6 O)", "moved_from_there_Å": 0.38, "in_the_perfect_film_in_r²SCAN": {"C_Q_MHz": 5.14, "η": 0.29}, "C_Q_MHz": {"r²SCAN": -5.32, "LAK": -4.99, "HSE06": -5.64}, "η": {"r²SCAN": 0.84, "LAK": 0.82, "HSE06": 0.85}}, {"nucleus": "¹¹⁵In of atom 55", "is": "the most changed metal within 4 Å", "neighbours": "O at 2.05, 2.06, 2.13, 2.24 and 2.25 Å; nearest metal In at 3.10 Å", "from_the_defect_Å": 3.58, "in_the_perfect_film": "O at 2.07, 2.08, 2.10, 2.12 and 2.52 Å; nearest metal In at 3.13 Å", "moved_from_there_Å": 0.59, "in_the_perfect_film_in_r²SCAN": {"C_Q_MHz": 289, "η": 0.2}, "C_Q_MHz": {"r²SCAN": 282, "LAK": 280, "HSE06": 299}, "η": {"r²SCAN": 0.32, "LAK": 0.33, "HSE06": 0.32}}], "other_atoms_within_4_Å": {"columns": "the atom (and its neighbours), its distance from the defect in Å, C_Q in MHz in the perfect film in r²SCAN, the same here in r²SCAN, LAK and HSE06, and η here in r²SCAN", "rows": ["Ga 63 (5 O) 1.35 18.7 -19.5 -19.7 -20.3 0.81", "O 125 (In2Ga, was In3Ga) 1.56 2.03 4.13 3.87 4.29 0.88", "O 165 (In3Ga, was In4) 1.72 -1.77 3.77 3.60 3.93 0.04", "In 51 (6 O, was 7 O) 2.38 159 173 171 182 0.10", "In 39 (6 O) 2.53 -188 76 74 79 0.84", "O 82 (In4) 2.53 2.15 3.13 2.93 3.33 0.59", "O 89 (InGaZn, was In3Zn) 2.58 4.24 5.83 5.50 6.05 0.33", "O 149 (In3Zn) 2.90 1.41 -1.29 -1.17 -1.41 0.87", "Zn 71 (4 O, was 5 O) 2.93 14.6 15.3 15.6 15.9 0.65", "O 168 (In3Ga, was In2Ga) 3.03 4.48 2.82 2.65 3.01 0.23", "O 162 (In3Zn) 3.10 -2.77 -2.37 -2.20 -2.56 0.67", "O 135 (In3Ga) 3.25 -3.60 -2.98 -2.81 -3.15 0.38", "In 20 (5 O) 3.28 175 245 241 257 0.48", "O 87 (In4) 3.59 0.63 -1.05 -0.97 1.15 0.96", "In 1 (5 O) 3.59 197 195 191 207 0.80", "O 154 (In3) 3.61 3.05 3.56 3.14 3.86 0.47", "In 37 (6 O) 3.75 -131 -219 -216 -231 0.90", "O 148 (In3, was In4) 3.84 -2.86 3.24 3.00 3.46 0.68", "O 151 (In3Ga) 3.97 -2.36 1.92 1.84 1.98 0.81"]}, "run_times": ["r²SCAN ground state, with core levels and field gradients, in VASP, 2 runs (176 to 177 atoms): 460 to 761 s each on 16 vCPUs (AMD EPYC).", "LAK ground state, with core levels and field gradients, in VASP (176 atoms): 1,339 s on 16 vCPUs (AMD EPYC).", "HSE06 ground state, with core levels and field gradients, in VASP (176 atoms): 3,067 s on 16 vCPUs (AMD EPYC)."]}